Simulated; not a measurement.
{"formula": "BaAgPuO5", "space_group": "C2/c", "property": "band gap", "method": {"name": "HSE06, without phonons or spin–orbit coupling", "program": "dft", "known_error": "We have no test on such magnets, and in our tests on four magnetic dioxides of actinides HSE06 missed the measured gap by 0.3 eV on average."}, "notes": ["HSE06's band edges were sought on its k-mesh, at points where the ground state's bands lie at or near their edges, and where its own levels pointed to a narrower gap. So a place that symmetry doesn't fix is usually taken from those bands, and is only rough.", "Spin–orbit coupling, which is left out, splits a partly filled f shell, and may change this gap markedly.", "Coordinates of k are in the reciprocal axes of the conventional cell.", "The remaining notes are on the crystal's structure and ground state.", "A partly filled 5f shell has several states in r²SCAN, and a calculation can end in one that is up to 0.1 eV per atom above the lowest, with another gap and another ranking of the magnetic orders.", "r²SCAN puts the filled 5f levels of plutonium too high and the empty ones too low, so the real gap may be much wider than r²SCAN's, as it was by 1.5 to 2 eV in our tests of three dioxides.", "r²SCAN can choose the wrong magnetic order, or give one to a crystal that really has none."], "caution": "The crystal's structure or ground state is in some doubt; see the notes after the results.", "structure": {"cell": {"a": 7.786, "b": 9.864, "c": 8.132, "beta": 115.94}, "sites": [["Ag", "4e", 0, 0.0139, 0.25], ["Ba", "4e", 0, 0.4283, 0.25], ["Pu", "4c", 0.25, 0.25, 0], ["O", "4e", 0, 0.7065, 0.25], ["O", "8f", 0.0957, 0.1986, 0.1129], ["O", "8f", 0.2189, 0.445, 0.0613]], "relaxed_in": "r²SCAN", "starting_structure": "a calculated one from the Alexandria database"}, "values": {"band_gap_eV": 2.23, "gap_type": "indirect", "valence_top_at": "near k = (0.48, 0.19, −0.26)", "conduction_bottom_at": "Γ", "least_direct_gap_eV": 2.27, "least_direct_gap_at": "near k = (0.27, 0.22, −0.17)", "band_gap_with_spin_orbit_eV": null}, "ground_state": {"method": "r²SCAN", "program": "dft", "energy_above_hull_meV_per_atom": 63, "band_gap_eV": 1.17, "band_gap_with_spin_orbit_eV": 0.89, "magnetic_order": "antiferromagnetic"}, "notes_on_the_results": {"notes": ["HSE06 with spin–orbit coupling isn't set up here for magnets. The change that the coupling makes in r²SCAN would leave a gap of 1.95 eV, but what it does to this partly filled shell there needn't hold in HSE06.", "The remaining notes are on the crystal's structure and ground state.", "The ground state's moments on plutonium are the spins alone, without the orbital moments that spin–orbit coupling brings. The real moments on plutonium, and their order, may be quite different, or they may vanish."]}, "run_times": {"this_property": ["HSE06 single point with band energies, 2 runs (16 atoms, 30 k-points, spin-polarised): 11 min (bands at 10 k-points) and 22 min (bands at 8 k-points) on 16 vCPUs (Intel Xeon).", "PBEsol+U single point, 2 runs (16 atoms, 12 k-points, spin-polarised): 41 to 47 s each on 4 vCPUs (Intel Xeon).", "PBEsol+U search for the lowest filling of the orbitals (16 atoms, 12 k-points, spin-polarised, light settings): 35 s on 4 vCPUs (Intel Xeon).", "Together these used 9.0 vCPU-hours."]}}